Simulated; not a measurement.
{"material": "HfO2 with Nd on 6.25% of the cation sites and compensating vacancies on 1.56% of the O sites, as a (001) film at +2% biaxial strain", "wanted": "its permittivity, stiffness and piezoelectric constants", "series": ["HfO2 with 2 X on cation sites and 1 anion vacancy, in a cell of 32 formula units, as a (001) film at +2% strain: the element X changes", "Fluorite oxides with 2 Nd on cation sites and 1 anion vacancy, in a cell of 32 formula units, as a (001) film at +2% strain: the host changes", "HfO2 with 2 Nd on cation sites and 1 anion vacancy, in a cell of 32 formula units, as a (001) film: the strain changes"], "method": "Plane-wave PAW DFT in our DFT code, at 0 K, in a neutral periodic cell of 32 formula units, Hf30Nd2O63, with a smooth cutoff centred at 570 eV (510 in HSE06). Structures were searched with the learned potential PET-MAD, and relaxed on the forces of r²SCAN+rVV10. The cations are in one fixed quasi-random arrangement. Vacancies and guest anions are on the lowest sites that a search of each stress-free phase found. The search for the tetragonal phase leans against forms in which Hf and Zr lose their eighth bond, so such a form can lie lower. The film is a bulk cell with no surfaces, whose plane is held at this strain from the same composition's stress-free polar phase (positive is tensile). It can stretch and shear out of that plane. The other phases are clamped to that plane, each in the lowest of the orientations that fit it best. One that wasn't found may last in an orientation that fits less well. The 4f shell of Nd is held in the core. Values in r²SCAN, PBEsol and LDA are each relaxed again in that functional, on its own lattice. Gaps are between the last filled and the first empty level on four k-points that include Γ, after a search for lower electronic states, and HSE06's are on the r²SCAN+rVV10 structures. Optical permittivities and Born charges are by perturbation theory, on k-points that our DFT code refines. The ions' harmonic response, the stiffness and the Berry phases are by finite differences on the k-point (¼, ¼, ¼).", "definitions": "Permittivities are relative and at fixed strain, stiffnesses are at fixed field, and piezoelectric constants are the proper ones. All are those of one domain, with no part from moving walls, hopping defects or a change of phase. Axes 1, 2 and 3 are x, y and z, which lie along or near each cell's a, b and c. In the polar phase a is the long axis, and c points along the polarisation as counted from the fluorite structure. The tetragonal phase has a cell like the fluorite's, and its fourfold axis is that of its largest shift, which is usually a. d33f is along the normal of the film, with the plane across it clamped. A mean is a third of the trace. Stiffnesses are the slopes of the stress in the strained state, and C13 is that of σ3. The effective polar frequency is that at which one vibration with all the Born charges' strength would give the ions' part of the permittivity. The shifts are means along axis 3, for a field or a strain along it, and linearity is tested only there. Coordinations are Hoppe's effective ones.", "known_errors": ["Mean errors of r²SCAN+rVV10 against measurements at room temperature, with marks that were set beforehand: monoclinic and polar fluorites' static permittivity, 17% on 4 values (mark 25%); bulk yttria-stabilised zirconia's static permittivity, 21% on 4 values (mark 20%) and 44% on 1 change with doping, which misses; doped tetragonal and cubic films' static permittivity, 41% on 6 values (mark 25%), which misses; yttria-stabilised zirconia's optical permittivity, 9% on 1 value (mark 10%).", "For HfO2 and its alloys alone, the sizes were off by these amounts: static permittivity −31 to +145% (8 values).", "For ZrO2 and its alloys alone, the sizes were off by these amounts: static permittivity −11 to +27% (6 values); optical permittivity +9% (1 value).", "Laboratories differ by up to about half on these permittivities. Stiffnesses, piezoelectric constants, strained films and uncompensated vacancies weren't checked against measurements.", "Against denser k-meshes, in one or two doped cells, the semilocal permittivities, stiffnesses and e33 moved by 0.2% at most, and the shears' e by under 2%, but the one k-point splits tetragonal HfO2's two equal principal values by up to 6%.", "In 16 polar cells VASP, along our DFT code's patterns of shifts, differed on average by 2.9% in the ions' part of ε33, 3.7% in e33 and 0.6% in C33.", "In 3 doped hafnias, the standard deviation between two or three quasi-random arrangements was 0 to 2% in the monoclinic phase's mean static permittivity, 1 to 5% in the polar one's, 18 to 39% in the tetragonal one's and 7 to 43% in e33.", "In 5 doped zirconias, the standard deviation between two or three quasi-random arrangements was 0 to 1% in the monoclinic phase's mean static permittivity, 1 to 10% in the polar one's, 2 to 7% in the tetragonal one's and 3 to 32% in e33."], "phases": {"polar orthorhombic (Pca2₁)": {"mean_static_permittivity": {"r²SCAN+rVV10": 24.0, "r²SCAN": 25.4, "PBEsol": 25.6, "LDA": 23.7}, "static_permittivity_normal_to_the_film": {"r²SCAN+rVV10": 24.8, "r²SCAN": 26.6, "PBEsol": 26.0, "LDA": 23.8}, "static_permittivity_11_22_33": {"r²SCAN+rVV10": [20.6, 26.6, 24.8], "r²SCAN": [20.9, 28.6, 26.6], "PBEsol": [21.9, 28.9, 26.0], "LDA": [20.8, 26.5, 23.8]}, "mean_optical_permittivity": {"r²SCAN+rVV10": 4.68, "r²SCAN": 4.65, "PBEsol": 5.08, "LDA": 5.11}, "e33_C_per_m2": {"r²SCAN+rVV10": -2.12, "r²SCAN": -2.25, "PBEsol": -2.06, "LDA": -2.05}, "e31_C_per_m2": {"r²SCAN+rVV10": -2.99, "r²SCAN": -3.86, "PBEsol": -2.94, "LDA": -2.21}, "e32_C_per_m2": {"r²SCAN+rVV10": -1.89, "r²SCAN": -2.13, "PBEsol": -1.85, "LDA": -1.65}, "e15_C_per_m2": {"r²SCAN+rVV10": -0.63, "r²SCAN": -0.81, "PBEsol": -0.64, "LDA": -0.45}, "e24_C_per_m2": {"r²SCAN+rVV10": 0.37, "r²SCAN": 0.28, "PBEsol": 0.41, "LDA": 0.5}, "d33f_pm_per_V": {"r²SCAN+rVV10": -6.24, "r²SCAN": -6.83, "PBEsol": -6.32, "LDA": -6.06}, "C11_C22_C33_GPa": {"r²SCAN+rVV10": [241, 356, 344], "r²SCAN": [166, 345, 339], "PBEsol": [232, 341, 330], "LDA": [302, 366, 343]}, "C23_C13_C12_GPa": {"r²SCAN+rVV10": [106, 68, 75], "r²SCAN": [99, 41, 45], "PBEsol": [104, 69, 74], "LDA": [114, 95, 103]}, "C44_C55_C66_GPa": {"r²SCAN+rVV10": [86, 63, 100], "r²SCAN": [83, 47, 91], "PBEsol": [80, 57, 94], "LDA": [86, 73, 106]}, "gap_eV": {"r²SCAN+rVV10": 3.84, "r²SCAN": 3.92, "PBEsol": 3.42, "LDA": 3.36, "HSE06": 4.92}, "lattice_constants_A": {"r²SCAN+rVV10": [5.363, 5.141, 5.025], "r²SCAN": [5.38, 5.155, 5.046], "PBEsol": [5.359, 5.142, 5.021], "LDA": [5.31, 5.1, 4.97]}, "what_explains_them_in_r²SCAN+rVV10": {"angles_deg": [89.7, 90.0, 90.0], "volume_per_cation_site_A3": 34.64, "density_g_per_cm3": 9.964, "by_element": {"Nd": {"coordination": 6.5, "bond_A": 2.36, "bader_charge_e": 2.21, "mean_born_charge_e": 4.12, "shift_against_O_pm_per_MV_per_cm": 1.0, "shift_against_O_pm_per_percent_of_strain": -2.39}, "Hf": {"coordination": 6.5, "bond_A": 2.139, "bader_charge_e": 2.73, "mean_born_charge_e": 5.17, "shift_against_O_pm_per_MV_per_cm": 0.86, "shift_against_O_pm_per_percent_of_strain": -1.37}, "O": {"coordination": 3.3, "bond_A": 2.145, "bader_charge_e": -1.37, "mean_born_charge_e": -2.59}}, "mean_stress_in_the_plane_GPa": 8.0, "anions'_mean_polar_shift_A": 0.253, "vacancies'_and_guest_anions'_sites": [{"what": "anion vacancy", "bonded_sites": ["Hf", "Hf", "Nd"], "nearest_dopant_A": 2.1}], "effective_polar_frequency_per_cm": 277, "ions'_part_of_the_permittivity_33": {"linear": 20.2, "between fields of ±1 MV/cm": 20.2}, "with_the_ions_clamped": {"e33_C_per_m2": 0.53, "C33_GPa": 420}, "ions'_part_of_e33_C_per_m2": {"linear": -2.65, "between strains of ±0.5%": -2.66}}}, "tetragonal (P4₂/nmc)": {"not_found": "It relaxed to a structure nearer to the monoclinic phase. It ended 0.13 Å rms from the pure monoclinic phase, with 0 atoms over 0.7 Å from its sites, and 11% of the way to the tetragonal phase."}, "monoclinic (P2₁/c)": {"orientation": "It has its long axis (when stress-free) in the film's plane and its twofold axis in the film's plane.", "mean_static_permittivity": {"r²SCAN+rVV10": 17.8, "r²SCAN": 18.2, "PBEsol": 18.6, "LDA": 17.7}, "static_permittivity_normal_to_the_film": {"r²SCAN+rVV10": 20.3, "r²SCAN": 20.6, "PBEsol": 21.1, "LDA": 20.2}, "static_permittivity's_principal_values": {"r²SCAN+rVV10": [15.1, 18.1, 20.3], "r²SCAN": [15.5, 18.5, 20.7], "PBEsol": [15.7, 18.8, 21.2], "LDA": [14.9, 17.9, 20.2]}, "mean_optical_permittivity": {"r²SCAN+rVV10": 4.53, "r²SCAN": 4.5, "PBEsol": 4.9, "LDA": 4.93}, "gap_eV": {"r²SCAN+rVV10": 3.92, "r²SCAN": 4.0, "PBEsol": 3.48, "LDA": 3.41, "HSE06": 4.98}, "lattice_constants_A": {"r²SCAN+rVV10": [5.363, 5.141, 5.142], "r²SCAN": [5.38, 5.155, 5.158], "PBEsol": [5.359, 5.142, 5.145], "LDA": [5.31, 5.1, 5.101]}, "what_explains_them_in_r²SCAN+rVV10": {"angles_deg": [90.0, 99.3, 90.0], "volume_per_cation_site_A3": 34.98, "density_g_per_cm3": 9.867, "by_element": {"Nd": {"coordination": 6.2, "bond_A": 2.309, "bader_charge_e": 2.2, "mean_born_charge_e": 4.14, "shift_against_O_pm_per_MV_per_cm": 0.82}, "Hf": {"coordination": 6.6, "bond_A": 2.123, "bader_charge_e": 2.72, "mean_born_charge_e": 5.12, "shift_against_O_pm_per_MV_per_cm": 0.6}, "O": {"coordination": 3.4, "bond_A": 2.131, "bader_charge_e": -1.36, "mean_born_charge_e": -2.57}}, "mean_stress_in_the_plane_GPa": -0.4, "vacancies'_and_guest_anions'_sites": [{"what": "anion vacancy", "bonded_sites": ["Hf", "Hf", "Nd"], "nearest_dopant_A": 2.1}], "effective_polar_frequency_per_cm": 333, "ions'_part_of_the_permittivity_33": {"linear": 15.6, "between fields of ±1 MV/cm": 15.6}}}}, "changes": {"from": "HfO2 with Nd on 6.25% of the cation sites and compensating vacancies on 1.56% of the O sites, as a (001) film at 0% biaxial strain", "the polar phase's static permittivity normal to the film": {"r²SCAN+rVV10": 2.1, "r²SCAN": 3.2, "PBEsol": 2.3, "LDA": 1.5, "methods_agree_on_the_sign": "yes"}, "the polar phase's e33, in C/m²": {"r²SCAN+rVV10": -0.63, "r²SCAN": -0.89, "PBEsol": -0.65, "LDA": -0.49, "methods_agree_on_the_sign": "yes"}, "the polar phase's d33 with its plane clamped, in pm/V": {"r²SCAN+rVV10": -2.26, "r²SCAN": -3.21, "PBEsol": -2.39, "LDA": -1.87, "methods_agree_on_the_sign": "yes"}}, "r²SCAN+rVV10_structure_of_the_polar_phase": {"cell_A": [[10.727, 0.0, 0.0], [0.0, 10.283, 0.0], [-0.007, 0.045, 10.05]], "fractional_positions": {"Nd": "0.9923 0.9980 0.9977; 0.7590 0.4975 0.7500", "Hf": "0.9856 0.9919 0.4998; 0.0207 0.7524 0.7454; 0.0202 0.7547 0.2479; 0.9878 0.4904 0.0003; 0.9831 0.4928 0.4967; 0.0139 0.2590 0.7495; 0.0164 0.2622 0.2532; 0.7673 0.9892 0.7433; 0.7664 0.9972 0.2558; 0.7397 0.7692 0.0209; 0.7358 0.7606 0.4961; 0.7656 0.4920 0.2471; 0.7317 0.2548 0.9996; 0.7331 0.2554 0.4981; 0.4841 0.9912 0.9987; 0.4819 0.9943 0.4970; 0.4986 0.7636 0.7425; 0.5149 0.7567 0.2491; 0.4854 0.4899 0.0049; 0.4869 0.4877 0.5044; 0.5136 0.2515 0.7501; 0.5159 0.2573 0.2501; 0.2603 0.9921 0.7505; 0.2666 0.9928 0.2485; 0.2373 0.7531 0.9983; 0.2341 0.7567 0.4973; 0.2668 0.4866 0.7489; 0.2688 0.4921 0.2534; 0.2337 0.2616 0.0047; 0.2329 0.2556 0.5001", "O": "0.8487 0.8444 0.8702; 0.8905 0.8564 0.6255; 0.8627 0.8621 0.3794; 0.8785 0.8485 0.1356; 0.9446 0.5922 0.8236; 0.8282 0.6003 0.5560; 0.9353 0.5892 0.3126; 0.8120 0.5881 0.0555; 0.8706 0.3427 0.8814; 0.8882 0.3563 0.6219; 0.8598 0.3601 0.3761; 0.8890 0.3647 0.1304; 0.9261 0.0899 0.7970; 0.8123 0.0853 0.5618; 0.9339 0.0942 0.3211; 0.8085 0.0978 0.0831; 0.6074 0.8576 0.8807; 0.6329 0.8865 0.6282; 0.6089 0.8886 0.3782; 0.6353 0.8999 0.1303; 0.5847 0.6436 0.5971; 0.6853 0.6612 0.3198; 0.5743 0.6543 0.0753; 0.6047 0.3792 0.8807; 0.6285 0.3766 0.6201; 0.6135 0.3943 0.3733; 0.6377 0.3891 0.1262; 0.6765 0.1441 0.8284; 0.5671 0.1499 0.5747; 0.6780 0.1581 0.3251; 0.5612 0.1575 0.0741; 0.3602 0.8578 0.8721; 0.3824 0.8595 0.6198; 0.3604 0.8580 0.3719; 0.3926 0.8574 0.1220; 0.4515 0.5922 0.8286; 0.3279 0.5968 0.5788; 0.4358 0.5944 0.3300; 0.3241 0.5928 0.0776; 0.3613 0.3592 0.8770; 0.3865 0.3560 0.6273; 0.3646 0.3590 0.3792; 0.3862 0.3568 0.1288; 0.4299 0.0862 0.8209; 0.3166 0.0930 0.5744; 0.4316 0.0926 0.3230; 0.3169 0.0892 0.0705; 0.1212 0.8770 0.8656; 0.1384 0.8920 0.6197; 0.1108 0.8903 0.3740; 0.1484 0.8810 0.1296; 0.1925 0.6500 0.8225; 0.0746 0.6542 0.5710; 0.1839 0.6551 0.3242; 0.0681 0.6590 0.0698; 0.1154 0.3892 0.8771; 0.1391 0.3906 0.6275; 0.1144 0.3918 0.3776; 0.1409 0.4037 0.1277; 0.1749 0.1501 0.8319; 0.0677 0.1588 0.5704; 0.1843 0.1571 0.3243; 0.0738 0.1785 0.0823"}}, "run_times": ["one phase's search with PET-MAD, and its r²SCAN+rVV10 relaxations in our DFT code, 3 runs (95 atoms): 1,102 to 1,686 s each on 4 vCPUs (AMD EPYC).", "one phase's search with PET-MAD, and its r²SCAN+rVV10 relaxations in our DFT code, 3 runs (95 atoms): 1,264 to 2,782 s each on 8 vCPUs (AMD EPYC, Intel Xeon).", "one phase's r²SCAN+rVV10 relaxations in our DFT code as a clamped film, with starts and steps from PET-MAD, 3 runs (95 atoms): 294 to 551 s each on 8 vCPUs (AMD EPYC).", "r²SCAN+rVV10 relaxations and responses to fields and strains, for 2 phases, in our DFT code (95 atoms): 2,835 s on 16 vCPUs (AMD EPYC).", "the phases relaxed again in r²SCAN, in our DFT code, with steps from PET-MAD (95 atoms): 532 s on 8 vCPUs (Intel Xeon).", "r²SCAN relaxations and responses to fields and strains, for 2 phases, in our DFT code (95 atoms): 5,237 s on 16 vCPUs (Intel Xeon).", "the phases relaxed again in PBEsol, in our DFT code, with steps from PET-MAD (95 atoms): 517 s on 8 vCPUs (Intel Xeon).", "PBEsol relaxations and responses to fields and strains, for 2 phases, in our DFT code (95 atoms): 1,148 s on 16 vCPUs (AMD EPYC).", "the phases relaxed again in LDA, in our DFT code, with steps from PET-MAD (95 atoms): 551 s on 8 vCPUs (Intel Xeon).", "LDA relaxations and responses to fields and strains, for 2 phases, in our DFT code (95 atoms): 2,998 s on 16 vCPUs (Intel Xeon).", "HSE06 single points in our DFT code, with a search for lower electronic states (95 atoms): 25 s on one H100."]}